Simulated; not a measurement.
{"what": "Modifying a surface, as before an etch: added O, on bare Cu(100)", "coverage": "24 O atoms in the cell, which is 23.7 per nm², or 3/2 for each (1×1) cell of the unreconstructed face", "series": "The coverage changes, through 1, 4, 8, 12, 16 and 24 in the cell.", "method": "Plane-wave PAW DFT in our DFT code, with a smooth cutoff centred on 570 eV, a Γ-centred 3×3 mesh, a dipole correction, and Gaussian smearing of 0.2 eV, extrapolated to zero. Slabs and gases were relaxed in r²SCAN+rVV10. RPBE and rev-vdW-DF2 are single points on the r²SCAN+rVV10 structures and lattice, and of those only rev-vdW-DF2 has dispersion. The cell keeps the untreated lattice, so a modified layer can be strained. Energies have no zero-point, thermal or spin–orbit terms, and none is a barrier. Each slab's energy had a search for lower electronic states, spin-polarised ones included. Each gas is the lowest of a few shapes, in each functional's own lowest spin, which needn't be the measured ground state.", "starting_surface": "Cu₈₀, over 101.4 Å². The slab was cut from the bulk crystal, with 5 atomic layers. The lowest 2 are held at the bulk's places.", "search": "Basin hopping with short anneals, on the learned potentials PET-MAD-XS and PET-MAD-S (1.6), which have no spin, tried 20,473 structures, with the added atoms on the surface, in its bonds and beneath it. From the lowest, 200 more were tried on another learned potential. The lowest structures on like materials were also tried here, first on a learned potential. The surface's own atoms could move, but none was added or lost. A structure didn't count if a molecule had come off, if two like added atoms had bonded, if one lay among the held atoms, or if it stood over 6 Å above the starting top. DFT calculated 21 of them and relaxed 9, with PET-MAD-S choosing the optimiser's steps. DFT ranked them without spin, apart from the few that had a search for lower states, and then tried 19 of the others again with spin. The lowest in this cell needn't be the real surface's form, nor one that it can reach.", "known_errors": "This kind's check against measurements passed for structures, and missed for energies and levels. In r²SCAN+rVV10, 25 bond lengths of adatoms on metals, Si and Ge were off by a mean 1.3% (0.03 Å), and the commonest site was right in all 30 layers, though for I on Ni(100) the lowest structure was a rebuilt one, and not the measured overlayer. It overbound H, O, Cl and I on metals by a mean 12% of the bond to the free atom (0.41 eV in 14 cases, against a mark of 8%), and by 28% in the four with a halogen. On those 14, rev-vdW-DF2 erred by 12% and RPBE by 5%. They take the lowest calculated coverage, which can be below the measured one. In r²SCAN+rVV10, eight changes of a work function, ionisation energy or electron affinity were off by a mean 38% (0.51 eV, against a mark of 25%), and 11 of 12 measured signs were right. The largest error was 87% (2.6 eV), for O on diamond, where the search found a rebuilt layer that the real surface needn't have. Against nine measured enthalpies of reactions among main-group gases, the bare electronic energies were off by a mean 2% (0.16 eV) in r²SCAN+rVV10, 8% in RPBE, 5% in rev-vdW-DF2 and 2% in HSE06. Against four of tungsten's fluorides, which also lack spin–orbit coupling, r²SCAN+rVV10 overbound by a mean 7% (0.9 eV). Removal energies haven't been checked against measurements, and aren't etch rates. They can jump by several eV between coverages, with how well the hole heals. Of about 1,600 whose remaining atoms another calculation also reached, a fifth were over 10% lower with the rest in its lowest known form. RPBE's removal energies can be far below the others'. In one test each on Si, TiN and HfO₂, relaxing the slabs in RPBE at its own volume raised them by 1, 5 and 19% (up to 0.65 eV), which closed under a fifth of that difference. A second search, twice as hard and from another seed, ended over 0.05 eV a cell above or below the first in 3 of 78 plain overlayers, and in 33 of 76 rebuilt layers. Those 33 differed by a median 3% of the mean reaction energy (0.04 eV), and four by over 10%. On the same structures and one k-point, VASP differed from our DFT code by a mean 0.7% in both 173 reaction energies (0.01 eV) and 100 removal energies (0.03 eV). Lower structures can still have been missed. A rebuilt layer's shift of levels depends on the structure that its search ended in, which all the methods share. In 76 such layers a second search moved it by a mean 22% (0.24 eV) in r²SCAN+rVV10, and by up to 2 eV, with a change of sign. It moved 78 plain overlayers' shifts by a mean 4%, and seven of those by 0.05 to 0.5 eV.", "doubts": ["Some of these results are doubtful; see the notes after them."], "lowest_structure_in_r²SCAN+rVV10": "Back bonds broken in the cell: 104. Added atoms that lie beneath a neighbour: 16. Atoms other than H, N, O, S and halogens that lie over 1.2 Å from the starting places that they best match: 24 Cu (up to 2.7 Å; 16 lifted by over 1.5 Å, and at most 2.6). With so many moved, another matching of the atoms could give far fewer broken and new bonds. New bonds among the surface's own atoms: 14 Cu–Cu.", "reaction_energies_eV (negative is downhill)": [{"reaction": "1/2 O₂(g) → O(surface)", "mean_from_the_starting_surface": {"r²SCAN+rVV10": -1.52, "RPBE": -0.91, "rev-vdW-DF2": -1.39}, "methods_on_its_sign": "they agree", "mean_from_16_to_24_in_the_cell": {"r²SCAN+rVV10": -1.37, "RPBE": -0.85, "rev-vdW-DF2": -1.31}}, {"reaction": "O(g) → O(surface)", "mean_from_the_starting_surface": {"r²SCAN+rVV10": -4.35, "RPBE": -3.8, "rev-vdW-DF2": -4.47}, "methods_on_its_sign": "they agree"}, {"reaction": "H₂O(g) → O(surface) + H₂(g)", "mean_from_the_starting_surface": {"r²SCAN+rVV10": 0.96, "RPBE": 1.45, "rev-vdW-DF2": 1.03}, "methods_on_its_sign": "they agree"}], "taking_off_an_atom": {"about": "The energy to take one atom of the surface into the gas, alone or with ligands from within 5 Å. PET-MAD-S ranked up to 12 unlike atoms that have enough within that reach, mostly with only their own and the nearest others, and DFT relaxed what the easiest of those left behind. That had no further search, so each value is an upper bound on its reaction's energy in this cell. A lone atom was taken from a modified site. Bonds and moves are net changes, since a like atom can drop into the hole. Only these products were tried.", "from_this_surface": [{"leaves_as": "Cu(g)", "its_unpaired_electrons_in_r²SCAN+rVV10": 1, "energy_eV": {"r²SCAN+rVV10": 4.42, "RPBE": 3.16, "rev-vdW-DF2": 3.94}, "methods_on_the_sign": "they agree", "bonds_cut": {"Cu–Cu": 5, "Cu–O": 2}, "atoms_tried": 4, "largest_move_of_the_rest_Å": 0.41, "doubts": ["Some of these results are doubtful; see the notes after them."], "notes_on_the_results": {"doubts": ["It's magnetic in r²SCAN+rVV10 (4.4 μB over all atoms) but hardly or not at all in RPBE, so that may be r²SCAN's known excess of magnetism."]}}, {"leaves_as": "CuO(g)", "its_unpaired_electrons_in_r²SCAN+rVV10": 1, "energy_eV": {"r²SCAN+rVV10": 5.81, "RPBE": 4.52, "rev-vdW-DF2": 5.44}, "methods_on_the_sign": "they agree", "bonds_cut": {"Cu–Cu": 5, "Cu–O": 4}, "net_bonds_gained_by_the_rest": {"Cu–Cu": 4, "Cu–O": 2}, "its_ligands": "It had 1 of its 1 ligand already.", "atoms_tried": 5, "largest_move_of_the_rest_Å": 1.99, "doubts": ["Some of these results are doubtful; see the notes after them."], "notes_on_the_results": {"doubts": ["It's magnetic in r²SCAN+rVV10 (4.2 μB over all atoms) but hardly or not at all in RPBE, so that may be r²SCAN's known excess of magnetism."]}}], "from_the_starting_surface": [{"leaves_as": "Cu(g)", "its_unpaired_electrons_in_r²SCAN+rVV10": 1, "energy_eV": {"r²SCAN+rVV10": 4.73, "RPBE": 3.5, "rev-vdW-DF2": 4.13}, "methods_on_the_sign": "they agree", "bonds_cut": {"Cu–Cu": 8}, "atoms_tried": 1, "largest_move_of_the_rest_Å": 0.03}]}, "the_modified_layer": {"about": "All in r²SCAN+rVV10, as means over each group. For the surface's own atoms, two numbers are the values before and after the modification. Bonds are judged by distance. A back bond joins two of the starting surface's atoms, other than H and terminal groups, and counts as broken once it's 25% longer or another atom has gone into it. ICOHP (more negative for a stronger covalent bond, and not a bond energy) and the bond order ICOBI come from our DFT code's own, still provisional projection, and compare only between bonds of the same elements. Bader's charges are left out where their basins are in doubt. Löwdin's depend on the projection, and show only trends.", "added_atoms": [{"atoms": "12 O, bonded to 4 Cu, with at least one of those over 0.6 Å above it", "height_over_those_Å": 0.02, "Bader_charge_e": -1.11, "Löwdin_charge_e": -1.02, "O–Cu": {"length_Å": 1.9, "range_Å": [1.81, 2.14], "ICOHP_eV": -2.42, "ICOBI": 0.29}}, {"atoms": "8 O, bonded to 3 Cu", "height_over_those_Å": 0.53, "Bader_charge_e": -1.06, "Löwdin_charge_e": -0.99, "O–Cu": {"length_Å": 1.805, "ICOHP_eV": -3.2, "ICOBI": 0.4}}, {"atoms": "4 O, bonded to 5 Cu, with at least one of those over 0.6 Å above it", "height_over_those_Å": 0.56, "Bader_charge_e": -1.1, "Löwdin_charge_e": -1.05, "O–Cu": {"length_Å": 2.028, "range_Å": [1.85, 2.16], "ICOHP_eV": -1.61, "ICOBI": 0.19}}], "lowest_and_highest_added_atom_over_the_starting_top_Å": [-2.5, 2.78], "mean_distance_to_the_nearest_like_added_atom_Å": {"O": 3.11}, "the_surface's_atoms": [{"atoms": "8 Cu, bonded to 1 O of the added atoms", "rise_Å": -0.03, "Bader_charge_e": [0.0, 0.21], "change_of_Löwdin_charge_e": 0.16, "back_bonds_an_atom": {"before": 12.0, "kept": 10.0, "broken": 2.0}, "kept_back_bonds": {"to": "Cu", "length_Å": [2.521, 2.534], "ICOHP_eV": [-0.83, -0.77], "ICOBI": [0.102, 0.105]}}, {"atoms": "24 Cu, bonded to 2 O of the added atoms", "rise_Å": 0.63, "Bader_charge_e": [0.0, 0.56], "change_of_Löwdin_charge_e": 0.43, "back_bonds_an_atom": {"before": 10.7, "kept": 6.7, "broken": 4.0, "new": {"Cu": 0.7}}, "kept_back_bonds": {"to": "Cu", "length_Å": [2.516, 2.656], "ICOHP_eV": [-0.86, -0.58], "ICOBI": [0.11, 0.079]}}, {"atoms": "12 lifted Cu, bonded to 2 O of the added atoms", "rise_Å": 2.32, "Bader_charge_e": [-0.01, 0.66], "change_of_Löwdin_charge_e": 0.53, "size_of_the_Hirshfeld_moment_μB": [0, 0.06], "back_bonds_an_atom": {"before": 9.3, "kept": 4.0, "broken": 5.3, "new": {"Cu": 1.0}}, "kept_back_bonds": {"to": "Cu", "length_Å": [2.509, 2.679], "ICOHP_eV": [-0.94, -0.52], "ICOBI": [0.128, 0.076]}}, {"atoms": "4 lifted Cu, bonded to 3 O of the added atoms", "rise_Å": 1.54, "Bader_charge_e": [0.02, 0.75], "change_of_Löwdin_charge_e": 0.56, "size_of_the_Hirshfeld_moment_μB": [0, 0.13], "back_bonds_an_atom": {"before": 12.0, "kept": 4.0, "broken": 8.0, "new": {"Cu": 1.0}}, "kept_back_bonds": {"to": "Cu", "length_Å": [2.508, 2.666], "ICOHP_eV": [-0.82, -0.48], "ICOBI": [0.103, 0.065]}}], "broken_back_bonds_in_the_cell": 104, "the_cell's_net_and_summed_absolute_moments_μB": {"after": [2.49, 2.5]}}, "levels_eV": {"work_function_before_and_after": {"r²SCAN+rVV10": [4.59, 5.73], "RPBE": [4.34, 5.38], "rev-vdW-DF2": [4.76, 5.85]}, "its_change": {"r²SCAN+rVV10": 1.13, "RPBE": 1.04, "rev-vdW-DF2": 1.09}}, "other_structures": {"others_that_r²SCAN+rVV10_relaxed_to_within_0.01_to_0.2_eV_a_cell": 0, "some_with_other_sites_or_bonds (which needn't be the next lowest)": [{"r²SCAN+rVV10_energy_above_this_one_eV_a_cell": 0.0, "added_atoms": "12 O bonded to 4 Cu, with at least one of those over 0.6 Å above it; 8 O bonded to 3 Cu; 4 O bonded to 5 Cu, with at least one of those over 0.6 Å above it. Broken bonds of the surface's own: 104. New ones: 15."}, {"r²SCAN+rVV10_energy_above_this_one_eV_a_cell": 0.75, "added_atoms": "10 O bonded to 4 Cu, with at least one of those over 0.6 Å above it; 6 O bonded to 5 Cu, with at least one of those over 0.6 Å above it; 4 O bonded to 3 Cu; 2 O bonded to 5 Cu; 2 O bonded to 6 Cu, with at least one of those over 0.6 Å above it. Broken bonds of the surface's own: 107. New ones: 21."}]}, "structure": {"about": "Relaxed in r²SCAN+rVV10, in Cartesian Å, and without its 16 deepest atoms.", "cell": [[10.07, 0.0, 0.0], [0.0, 10.07, 0.0], [0.0, 0.0, 27.0]], "added": ["O 1.82 0.22 11.87", "O 1.82 5.26 11.87", "O 6.87 5.25 11.86", "O 6.87 0.22 11.86", "O 9.44 2.73 11.81", "O 9.44 7.77 11.81", "O 4.40 7.77 11.81", "O 4.39 2.73 11.81", "O 6.81 2.77 9.04", "O 6.81 7.81 9.04", "O 1.78 7.81 9.04", "O 1.78 2.77 9.04", "O 4.55 0.23 9.02", "O 4.55 5.26 9.02", "O 9.58 5.26 9.02", "O 9.58 0.23 9.02", "O 8.85 7.49 7.09", "O 8.85 2.46 7.09", "O 3.81 2.46 7.09", "O 3.81 7.49 7.09", "O 2.31 5.04 6.59", "O 2.31 0.00 6.59", "O 7.35 0.00 6.59", "O 7.35 5.04 6.59"], "others": ["Cu 8.16 4.00 11.73", "Cu 3.11 9.03 11.73", "Cu 8.16 9.03 11.73", "Cu 3.11 4.00 11.73", "Cu 8.15 6.51 11.69", "Cu 8.15 1.48 11.69", "Cu 3.11 1.48 11.69", "Cu 3.11 6.51 11.69", "Cu 0.62 0.23 10.52", "Cu 0.62 5.26 10.52", "Cu 5.67 5.26 10.51", "Cu 5.67 0.23 10.51", "Cu 0.61 7.78 10.49", "Cu 0.61 2.75 10.49", "Cu 5.63 2.75 10.49", "Cu 5.63 7.78 10.49", "Cu 8.17 4.06 9.07", "Cu 8.17 9.09 9.07", "Cu 3.14 9.09 9.07", "Cu 3.14 4.06 9.07", "Cu 3.17 6.56 8.90", "Cu 3.17 1.52 8.90", "Cu 8.21 6.56 8.90", "Cu 8.21 1.52 8.90", "Cu 0.91 0.12 7.79", "Cu 5.95 5.15 7.79", "Cu 5.95 0.12 7.79", "Cu 0.91 5.15 7.79", "Cu 0.46 7.67 7.74", "Cu 0.46 2.64 7.74", "Cu 5.49 2.64 7.74", "Cu 5.49 7.67 7.74", "Cu 8.82 3.77 5.64", "Cu 8.82 8.80 5.64", "Cu 3.79 8.80 5.64", "Cu 3.79 3.77 5.64", "Cu 8.84 6.24 5.61", "Cu 8.84 1.20 5.61", "Cu 3.81 1.20 5.61", "Cu 3.81 6.24 5.61", "Cu 1.22 8.80 5.54", "Cu 1.22 3.76 5.54", "Cu 6.25 3.76 5.54", "Cu 6.25 8.80 5.54", "Cu 1.24 6.35 5.54", "Cu 1.24 1.31 5.54", "Cu 6.27 1.32 5.54", "Cu 6.27 6.35 5.54", "Cu 2.52 2.52 3.78", "Cu 2.52 5.04 3.78", "Cu 2.52 7.55 3.78", "Cu 2.52 0.00 3.78", "Cu 5.04 2.52 3.78", "Cu 5.04 5.04 3.78", "Cu 5.04 7.55 3.78", "Cu 5.04 0.00 3.78", "Cu 7.55 2.52 3.78", "Cu 7.55 5.04 3.78", "Cu 7.55 7.55 3.78", "Cu 7.55 0.00 3.78", "Cu 0.00 2.52 3.78", "Cu 0.00 5.04 3.78", "Cu 0.00 7.55 3.78", "Cu 0.00 0.00 3.78"]}, "notes_on_the_results": {"doubts": ["It's magnetic in r²SCAN+rVV10 (2.5 μB over all atoms) but hardly or not at all in RPBE, so that may be r²SCAN's known excess of magnetism.", "In r²SCAN+rVV10 the program warned of: unconfirmed state.", "In RPBE the program warned of: unconfirmed state.", "In rev-vdW-DF2 the program warned of: unconfirmed state."]}, "run_times": ["r²SCAN+rVV10 relaxation of the starting surface in our DFT code, with other functionals' single points (80 atoms): 1,246 s on 16 vCPUs (AMD EPYC).", "r²SCAN+rVV10 relaxations of a gas in our DFT code, with other functionals' single points, 6 runs (1 to 3 atoms): 29 to 800 s each on 8 vCPUs (AMD EPYC).", "relaxations with the treatment undone, on the learned potential PET-MAD-S (1.6): 59 s on 32 vCPUs (Intel Xeon).", "r²SCAN+rVV10 relaxations of the surfaces that products leave behind, in our DFT code, with other functionals' single points, 2 runs (79 to 102 atoms): 640 to 12,545 s each on 32 vCPUs (AMD EPYC, AMD EPYC 9755).", "basin hopping on the learned potentials PET-MAD-XS and PET-MAD-S (1.6), 2 runs (104 atoms): 2,065 to 2,188 s each on 16 vCPUs (AMD EPYC, Intel Xeon).", "random changes to structures, with no calculation: 5 s on 4 vCPUs (AMD EPYC).", "relaxations with a learned potential, and not DFT, 2 runs (104 atoms): 2 to 46 s each on one shared H100.", "r²SCAN+rVV10 relaxations of a coverage's candidates in our DFT code, with other functionals' single points, 3 runs (104 atoms): 1,789 to 8,843 s each on 32 vCPUs (AMD EPYC, AMD EPYC 9755)."]}